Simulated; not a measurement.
{"title": "First ligand exchange, on hydroxylated β-Ga₂O₃(010), with 5.8 terminal OH and 5.8 bridging OH per nm²: Ta(NMe₂)₅ binds at O–H and loses NMe₂ as HNMe₂", "sort": "first ligand exchange", "process": "Steps of this sort occur in a precursor's half-cycle of atomic layer deposition. These molecules and this surface are one of many combinations that were calculated for comparison, and need not be a working process.", "equation": "O–H* + Ta(NMe₂)₅ → O–Ta(NMe₂)₄* + HNMe₂", "notation": "A star marks what is bound to the surface. NMe₂ is dimethylamido.", "surface": "hydroxylated β-Ga₂O₃(010), with 5.8 terminal OH and 5.8 bridging OH per nm²", "molecules": ["Ta(NMe₂)₅, pentakis(dimethylamido)tantalum (PDMAT)", "HNMe₂, dimethylamine"], "series": [{"series": "on several surfaces: Ta(NMe₂)₅ binds at X–H and loses NMe₂ as HNMe₂", "what_changes": "the surface", "here": "hydroxylated β-Ga₂O₃(010), with 5.8 terminal OH and 5.8 bridging OH per nm²"}], "method": {"slab": "The slab was cut from the bulk crystal, with 6 planes, of which the lowest 2 are held. Water was split on it, at places that were sought with the learned potential PET-MAD and ranked in r²SCAN+rVV10. Its back has the same ending, which is held too. The cell has r²SCAN+rVV10's own lattice constants. For this record DFT relaxed all but the 64 held atoms of the slab's 168 (Ga₄₈H₃₂O₈₈), in a periodic cell of 11.59 by 12.21 Å at 104° (1.37 nm²) that is 30 Å high.", "dft": "Plane-wave PAW DFT in our DFT code, with a cutoff of 540 eV (around which the plane waves fade out), the Γ point alone, Gaussian smearing of 0.01 eV and a dipole correction. Each gas is one molecule in a box, at the same cutoff. Structures were converged on r²SCAN+rVV10's own forces, to 0.03 eV/Å unless a doubt says otherwise, by our optimiser, in which a learned potential only chooses the next point. Each energy is then a single point with a search for lower electronic states, magnetic ones included. The values in HSE06-D3(BJ), rev-vdW-DF2, RPBE and ωB97M-V are such single points on r²SCAN+rVV10's structures, and not those methods' own minima or saddles. RPBE has no dispersion term, so can put a state that dispersion binds, as it does a large adsorbed molecule, far too high.", "search": "Paths were searched with the potential PET-MAD (PET-MAD-S 1.6, learned from r²SCAN without spin), with D3(BJ) added. From 32 choices of reacting atoms it relaxed 224 poses with the bonds half made, tried to climb from 32 of them to saddles, and drove the bonds from 20 other starts, and found 42 paths, repeats included. The choices were of these sorts: at an OH bonded to one Ga, with that group's own hydrogen; at an OH bonded to one Ga, with the proton of a neighbour, an OH bonded to one Ga; at an OH bonded to one Ga, with the proton of a neighbour, an OH bonded to two Ga; at an OH bonded to two Ga, with that group's own hydrogen, from a start that also touches an OH bonded to one Ga; at an OH bonded to one Ga, with that group's own hydrogen, from a start that also touches an OH bonded to two Ga. A second learned potential made 192 further searches for saddles and relaxed 200 poses of the adsorbed gas. The path that is given began as the second potential's proposal. 8 of the lowest paths were then tried in DFT. The record gives one that runs downhill from the gas if there is one, and otherwise the lowest, preferring those without side reactions. Each saddle has a negative curvature in DFT, and was followed down on both sides. A lower path, or another reaction altogether, may exist. Any barrier between the gas and the path's start wasn't searched for in DFT.", "zero_point_terms": "They are harmonic, from the vibrations of 22 atoms at and around the reacting bonds, with all the others held. Each is for r²SCAN+rVV10's own states, and needn't suit a method whose value is between others. None is given for a value whose free molecule isn't wholly among those atoms.", "warnings": "The optimiser's points go through the program's interface for dynamics, which can warn of a trajectory's energy whenever the search jumps to an unrelated structure. A real change of electronic state at a given structure shows against its single point, and is then listed as a doubt."}, "known_errors": ["This sort of step missed our check against measurements. Against 4 measured apparent activation energies, of silanes with silica's OH and of water with Al–CH₃, with zero-point terms added, r²SCAN+rVV10 was off by 0.27 eV on average (31% of their mean size), and too low in 2. On the same structures the error was 0.26 eV (30%) in HSE06-D3(BJ), 0.28 eV (33%) in rev-vdW-DF2, 0.48 eV (56%) in RPBE. Of 5 differences over 0.3 eV between those cases, r²SCAN+rVV10 had the right sign in 3, and was off by 0.45 eV (55%) on average. One reference was measured in supercritical CO₂, and one is our slope through two measured rates. No barrier of a metal precursor, or on a nitride, was checked. As a rough test of energies, one molecule's ligand exchanges in r²SCAN+rVV10 released this share of a whole cycle's measured heat, which includes the film's condensation: 72% for Al₂O₃.", "In 97 random steps of this kind, searched with one potential, a second search with twice the tries found a path more than 0.1 eV lower, or one with no barrier, in 16, where barriers averaged 0.9 eV. Three slower ones hadn't ended, and neither search can find a mechanism that wasn't among its routes.", "On our structures, mostly of non-metals, VASP's single points repeated 133 of r²SCAN+rVV10's barriers to 0.008 eV on average (1% of their mean size), and 159 reaction energies to 0.012 eV (1%). A finer k-mesh moved such values by under 0.01 eV on average (under 1%), and by 0.17 eV at most.", "Energies are electronic ones, extrapolated to no smearing, with no zero-point, thermal or entropy terms and no spin–orbit coupling. They hold for this slab and coverage, and the slab's size wasn't varied for this case."], "doubts": ["Some of these results are doubtful; see the notes after them."], "reacting_bonds": {"site_and_mechanism": "at an OH bonded to one Ga, with the proton of a neighbour, an OH bonded to one Ga", "bonds_to_form": ["H164–N180", "Ta169–O160"], "bonds_to_break": ["O158–H164"], "bonds_free_to_break_or_stay": ["Ta169–N180"]}, "outcome": "One saddle was found on the path. The path's largest rise is from the path's end to the products apart.", "values": [{"quantity": "barrier", "definition": "The energy of the saddle less that of the adsorbed complex. The path itself starts 0.17 eV above the latter, and no barrier between those two was calculated.", "eV": {"r²SCAN+rVV10": 0.37, "HSE06-D3(BJ)": 0.46, "rev-vdW-DF2": 0.39, "RPBE": 0.81, "ωB97M-V": 0.48}, "agreement": "The slab's 4 methods with dispersion span 0.11 eV, or 30% of r²SCAN+rVV10's value.", "zero_point_term_to_add_eV": {"r²SCAN+rVV10": -0.1}}, {"quantity": "saddle's energy from the gas", "definition": "The energy of the saddle less that of the reactants apart. It's negative where the saddle lies below the gas's level.", "eV": {"r²SCAN+rVV10": -0.79, "HSE06-D3(BJ)": -0.64, "rev-vdW-DF2": -0.49, "RPBE": 1.86, "ωB97M-V": -0.71}, "agreement": "The slab's 4 methods with dispersion agree on the sign, and span 0.30 eV, or 38% of r²SCAN+rVV10's value. RPBE, without dispersion, has the opposite sign to r²SCAN+rVV10."}, {"quantity": "reverse barrier", "definition": "The energy of the saddle less that of the path's end.", "eV": {"r²SCAN+rVV10": 0.6, "HSE06-D3(BJ)": 0.62, "rev-vdW-DF2": 0.6, "RPBE": 0.7, "ωB97M-V": 0.71}, "agreement": "The slab's 4 methods with dispersion span 0.11 eV, or 18% of r²SCAN+rVV10's value.", "zero_point_term_to_add_eV": {"r²SCAN+rVV10": -0.19}}, {"quantity": "largest rise", "definition": "Each method's own largest rise from one state to a later one, between the reactants and the products, among the states that it calculated. In r²SCAN+rVV10 it's from the path's end to the products apart.", "eV": {"r²SCAN+rVV10": 0.53, "HSE06-D3(BJ)": 0.46, "rev-vdW-DF2": 0.5, "RPBE": 1.86, "ωB97M-V": 0.49}, "agreement": "The slab's 4 methods with dispersion span 0.07 eV, or 13% of r²SCAN+rVV10's value.", "zero_point_term_to_add_eV": {"r²SCAN+rVV10": -0.09}}, {"quantity": "adsorption energy", "definition": "The energy of the adsorbed complex less that of the reactants apart. It's negative where the gas binds, before it reacts. Only places near the reacting sites were searched.", "eV": {"r²SCAN+rVV10": -1.16, "HSE06-D3(BJ)": -1.1, "rev-vdW-DF2": -0.88, "RPBE": 1.05, "ωB97M-V": -1.19}, "agreement": "The slab's 4 methods with dispersion agree on the sign, and span 0.31 eV, or 27% of r²SCAN+rVV10's value. RPBE, without dispersion, has the opposite sign to r²SCAN+rVV10."}, {"quantity": "reaction energy", "definition": "The energy of the products apart less that of the reactants apart. It's negative where the step releases energy. The surface after was relaxed from this path's end, and may not be in its lowest form.", "eV": {"r²SCAN+rVV10": -0.86, "HSE06-D3(BJ)": -0.82, "rev-vdW-DF2": -0.59, "RPBE": 0.92, "ωB97M-V": -0.93}, "agreement": "The slab's 4 methods with dispersion agree on the sign, and span 0.34 eV, or 40% of r²SCAN+rVV10's value. RPBE, without dispersion, has the opposite sign to r²SCAN+rVV10."}, {"quantity": "reaction energy to the lowest product found", "definition": "The same equation's energy, to the lowest product of a separate search over sites and conformers, which a learned potential proposed and DFT relaxed. No path to that product was calculated. This case's series take this value. Its route or site, before it relaxed: at an OH bonded to one Ga, with that group's own hydrogen. In it O154 is bonded to Ga126 and Ta169; Ta169 is bonded to O154, N198, N189, N171 and N207.", "eV": {"r²SCAN+rVV10": -1.51, "HSE06-D3(BJ)": -1.56, "rev-vdW-DF2": -1.21, "RPBE": 0.09, "ωB97M-V": -1.62}, "agreement": "The slab's 4 methods with dispersion agree on the sign, and span 0.41 eV, or 27% of r²SCAN+rVV10's value. RPBE, without dispersion, has the opposite sign to r²SCAN+rVV10."}, {"quantity": "reaction energy before anything leaves", "definition": "The energy of the path's end less that of the reactants apart.", "eV": {"r²SCAN+rVV10": -1.39, "HSE06-D3(BJ)": -1.27, "rev-vdW-DF2": -1.09, "RPBE": 1.16, "ωB97M-V": -1.42}, "agreement": "The slab's 4 methods with dispersion agree on the sign, and span 0.33 eV, or 24% of r²SCAN+rVV10's value. RPBE, without dispersion, has the opposite sign to r²SCAN+rVV10."}, {"quantity": "desorption energy of what leaves", "definition": "The energy of the products apart less that of the path's end. It includes the surface's relaxation afterwards, and no barrier to it was searched for.", "eV": {"r²SCAN+rVV10": 0.53, "HSE06-D3(BJ)": 0.45, "rev-vdW-DF2": 0.5, "RPBE": -0.24, "ωB97M-V": 0.49}, "agreement": "The slab's 4 methods with dispersion agree on the sign, and span 0.08 eV, or 15% of r²SCAN+rVV10's value. RPBE, without dispersion, has the opposite sign to r²SCAN+rVV10.", "zero_point_term_to_add_eV": {"r²SCAN+rVV10": -0.09}}], "rate_constants": {"about": "log₁₀ of rates in s⁻¹ over one saddle at one site, by harmonic transition-state theory. Each takes its method's energies, and r²SCAN+rVV10's quantum vibrations of the atoms that the zero-point terms cover, with those under 50 cm⁻¹ raised to that. The spread is that of the methods with dispersion. It isn't the whole error, since tunnelling, other paths, anharmonic motion and the other atoms' entropy are left out. None is given where a barrier is too low for the theory, or from a molecule that the method binds by under 3kT. They haven't been checked against measurements, and aren't rates of growth or etching.", "tables": [{"of": "From the adsorbed complex over the saddle. The molecule can desorb instead, so this doesn't rank gases by how readily they react. Another stretch of the step rises by more than this barrier, so the whole step can be slower.", "rates": [{"celsius": 100, "log10_per_second": {"r²SCAN+rVV10": 8.5, "HSE06-D3(BJ)": 7.3, "rev-vdW-DF2": 8.2, "RPBE": null, "ωB97M-V": 7.0}, "spread_in_decades": 1.5}, {"celsius": 200, "log10_per_second": {"r²SCAN+rVV10": 9.2, "HSE06-D3(BJ)": 8.3, "rev-vdW-DF2": 8.9, "RPBE": null, "ωB97M-V": 8.0}, "spread_in_decades": 1.2}, {"celsius": 300, "log10_per_second": {"r²SCAN+rVV10": 9.6, "HSE06-D3(BJ)": 8.9, "rev-vdW-DF2": 9.4, "RPBE": null, "ωB97M-V": 8.6}, "spread_in_decades": 1.0}, {"celsius": 400, "log10_per_second": {"r²SCAN+rVV10": 9.9, "HSE06-D3(BJ)": 9.3, "rev-vdW-DF2": 9.8, "RPBE": null, "ωB97M-V": 9.1}, "spread_in_decades": 0.8}]}, {"of": "Backwards from the path's end over the saddle. The molecule can desorb instead, so this doesn't rank gases by how readily they react.", "rates": [{"celsius": 100, "log10_per_second": {"r²SCAN+rVV10": 7.0, "HSE06-D3(BJ)": 6.7, "rev-vdW-DF2": 7.0, "RPBE": null, "ωB97M-V": 5.5}, "spread_in_decades": 1.5}, {"celsius": 200, "log10_per_second": {"r²SCAN+rVV10": 8.2, "HSE06-D3(BJ)": 8.0, "rev-vdW-DF2": 8.2, "RPBE": null, "ωB97M-V": 7.1}, "spread_in_decades": 1.1}, {"celsius": 300, "log10_per_second": {"r²SCAN+rVV10": 9.0, "HSE06-D3(BJ)": 8.8, "rev-vdW-DF2": 9.0, "RPBE": null, "ωB97M-V": 8.1}, "spread_in_decades": 0.9}, {"celsius": 400, "log10_per_second": {"r²SCAN+rVV10": 9.6, "HSE06-D3(BJ)": 9.4, "rev-vdW-DF2": 9.6, "RPBE": null, "ωB97M-V": 8.8}, "spread_in_decades": 0.8}]}]}, "states": {"about": "All of these are r²SCAN+rVV10's, unless a key names another method. An atom's number is its place in the cell, and a bonded neighbour is any atom within about 1.3 times the sum of the covalent radii, which at a saddle can be a mere contact. Energies count from the surface before the step, with any arriving gas far away. An imaginary wavenumber is from DFT's curvature along a direction that the optimiser's model gave, so its size is a lower limit. Stiff vibrations are the harmonic ones above 1300 cm⁻¹, of the atoms around the reacting bonds alone. A slab's gap and edges are those of the whole thin slab at its k-points, surface states and underside included, so they aren't the material's own. Where a molecule has no bound empty level, its LUMO is a state of its box. The dipole is the whole cell's, and is positive where its positive end is on top.", "in_order": [{"state": "the surface before the step", "is": "a minimum", "lengths_Å": {"O158–H164": 0.97}, "stiff_vibrations_per_cm": [3336, 3592, 3766], "bonded_neighbours_Å": {"O158": "H164 0.97, Ga142 1.81", "O160": "H165 0.97, Ga144 1.80", "H164": "O158 0.97"}, "bader_charges_e": {"O158": -1.27, "O160": -1.25, "H164": 0.62}, "gap_eV": {"r²SCAN+rVV10": 3.46, "HSE06-D3(BJ)": 4.69}, "band_edges_from_the_vacuum_eV": {"r²SCAN+rVV10": {"highest_filled": -6.92, "lowest_empty": -3.46}, "HSE06-D3(BJ)": {"highest_filled": -7.78, "lowest_empty": -3.09}}, "dipole_e_Å": -0.04}, {"state": "the arriving gas", "is": "a molecule of TaC₁₀H₃₀N₅", "lengths_Å": {"Ta169–N180": 2.04}, "bonded_neighbours_Å": {"Ta169": "N198 1.98, N207 2.03, N171 2.03, N180 2.04, N189 2.04", "N180": "C181 1.45, C179 1.45, Ta169 2.04"}, "bader_charges_e": {"Ta169": 2.64, "N180": -1.21}, "homo_lumo_gap_eV": {"r²SCAN+rVV10": 3.62, "HSE06-D3(BJ)": 4.46}}, {"state": "the adsorbed complex", "is": "a minimum off the path, the lowest that was found with the gas whole, which may lie at another site", "energy_eV": -1.16, "lengths_Å": {"Ta169–N180": 2.07, "N171–H167": 1.79, "Ta169–O155": 3.18}, "bonded_neighbours_Å": {"O155": "H161 0.96, Ga127 1.88", "H167": "O153 1.00", "Ta169": "N198 1.98, N207 2.02, N189 2.04, N180 2.07, N171 2.11", "N171": "C172 1.46, C170 1.46, Ta169 2.11", "N180": "C181 1.45, C179 1.46, Ta169 2.07"}, "bader_charges_e": {"O155": -1.25, "H167": 0.6, "Ta169": 2.67, "N171": -1.24, "N180": -1.21, "sum over the atoms from the gas": 0.08}, "gap_eV": {"r²SCAN+rVV10": 1.57, "HSE06-D3(BJ)": 2.49}, "dipole_e_Å": 0.36}, {"state": "the path's start", "is": "a minimum", "energy_eV": -0.99, "lengths_Å": {"H164–N180": 2.06, "Ta169–O160": 2.32, "O158–H164": 0.98, "Ta169–N180": 2.11}}, {"state": "the saddle", "is": "a saddle", "energy_eV": -0.79, "lengths_Å": {"H164–N180": 1.31, "Ta169–O160": 2.25, "O158–H164": 1.2, "Ta169–N180": 2.24}, "angles_deg": {"O158–H164–N180": 161, "Ta169–N180–H164": 106, "N180–Ta169–O160": 86}, "imaginary_wavenumber_per_cm": 873, "bonded_neighbours_Å": {"O158": "H164 1.20, Ga142 1.77", "O160": "H165 1.00, Ga144 1.85, Ta169 2.25", "H164": "O158 1.20, N180 1.31", "Ta169": "N198 2.01, N189 2.03, N207 2.04, N171 2.12, N180 2.24, O160 2.25", "N180": "H164 1.31, C181 1.47, C179 1.48, Ta169 2.24"}, "bader_charges_e": {"O158": -1.29, "O160": -1.3, "H164": 0.57, "Ta169": 2.73, "N180": -1.2}, "gap_eV": {"r²SCAN+rVV10": 1.64, "HSE06-D3(BJ)": 2.56}, "dipole_e_Å": 0.39}, {"state": "the path's end", "is": "a minimum", "energy_eV": -1.39, "lengths_Å": {"H164–N180": 1.04, "Ta169–O160": 2.21, "O158–H164": 1.76, "Ta169–N180": 2.37}, "bonded_neighbours_Å": {"O158": "H152 0.99, Ga142 1.80", "O160": "H165 1.01, Ga144 1.88, Ta169 2.21", "H164": "N180 1.04", "Ta169": "N189 2.00, N198 2.01, N207 2.04, N171 2.09, N180 2.37, O160 2.21", "N180": "H164 1.04, C181 1.48, C179 1.48, Ta169 2.37"}, "bader_charges_e": {"O158": -1.27, "O160": -1.31, "H164": 0.46, "Ta169": 2.71, "N180": -1.15}, "gap_eV": {"r²SCAN+rVV10": 2.07, "HSE06-D3(BJ)": 3.01}, "dipole_e_Å": 0.77, "other_bonds_since_the_reactants": "H152–O158 formed, and O140–H152 parted"}, {"state": "the surface after the step", "is": "a minimum", "lengths_Å": {"Ta169–O160": 2.16}, "stiff_vibrations_per_cm": [3177, 3263], "bonded_neighbours_Å": {"O158": "H152 0.99, Ga142 1.85, Ta169 2.29", "O160": "H165 0.99, Ga144 1.87, Ta169 2.16", "Ta169": "N198 1.97, N189 2.02, N207 2.04, N171 2.10, O160 2.16, O158 2.29"}, "bader_charges_e": {"O158": -1.29, "O160": -1.3, "Ta169": 2.73}, "gap_eV": {"r²SCAN+rVV10": 1.92, "HSE06-D3(BJ)": 2.87}, "band_edges_from_the_vacuum_eV": {"r²SCAN+rVV10": {"highest_filled": -4.66, "lowest_empty": -2.73}, "HSE06-D3(BJ)": {"highest_filled": -5.25, "lowest_empty": -2.38}}, "dipole_e_Å": 0.53, "other_bonds_since_the_reactants": "H152–O158 and O158–Ta169 formed, and O140–H152 parted"}, {"state": "the leaving gas", "is": "a molecule of C₂H₇N", "lengths_Å": {"H164–N180": 1.01}, "bonded_neighbours_Å": {"H164": "N180 1.01", "N180": "H164 1.01, C179 1.45, C181 1.45"}, "bader_charges_e": {"H164": 0.34, "N180": -1.03}, "homo_lumo_gap_eV": {"r²SCAN+rVV10": 5.15, "HSE06-D3(BJ)": 5.61}}]}, "structures": {"about": "Positions in Å of the reacting groups and the atoms that hold them, with the vacuum along +z. The slab is periodic in its plane, so two bonded atoms may be printed a cell apart. The minima and saddles are r²SCAN+rVV10's.", "the path's start": "Ga142 7.09 12.86 15.81; Ga144 4.36 10.74 15.87; H152 8.05 10.34 16.42; O158 7.41 11.78 17.21; O160 4.08 11.36 17.58; H164 6.72 11.44 17.82; H165 3.14 11.68 17.61; Ta169 4.46 10.84 19.80; C170 3.74 7.85 20.00; N171 3.51 9.04 19.19; C172 2.19 8.92 18.59; H173 3.59 6.93 19.42; H174 4.76 7.82 20.38; H175 3.06 7.81 20.87; H176 1.85 9.88 18.20; H177 1.43 8.60 19.33; H178 2.15 8.16 17.79; C179 7.57 10.75 19.97; N180 6.39 10.12 19.37; C181 6.80 8.82 18.86; H182 7.87 10.24 20.90; H183 7.38 11.79 20.19; H184 8.43 10.69 19.29; H185 5.96 8.26 18.47; H186 7.28 8.21 19.65; H187 7.55 8.92 18.06; C188 2.19 13.00 20.22; N189 2.61 11.61 20.26; C190 1.52 10.85 20.84; H191 2.91 13.61 19.68; H192 2.09 13.42 21.24; H193 1.21 13.11 19.74; H194 1.19 11.30 21.79; H195 1.83 9.82 21.06; H196 0.64 10.82 20.18; C197 5.69 9.41 22.26; N198 4.73 10.36 21.73; C199 3.95 10.87 22.85; H200 6.28 8.95 21.47; H201 5.18 8.61 22.82; H202 6.38 9.90 22.97; H203 4.62 11.24 23.64; H204 3.31 11.69 22.54; H205 3.33 10.08 23.30; C206 5.48 13.40 21.12; N207 5.17 12.77 19.85; C208 5.31 13.76 18.81; H209 5.53 12.68 21.93; H210 6.46 13.91 21.07; H211 4.74 14.17 21.38; H212 4.78 14.69 19.07; H213 6.38 14.02 18.68; H214 4.94 13.40 17.86", "the saddle": "Ga142 7.09 12.82 15.84; Ga144 4.38 10.75 15.87; H152 7.99 10.50 16.42; O158 7.31 11.66 17.17; O160 4.03 11.38 17.58; H164 6.72 11.14 18.08; H165 3.08 11.67 17.58; Ta169 4.38 10.99 19.77; C170 3.81 7.95 20.03; N171 3.51 9.13 19.23; C172 2.21 8.95 18.61; H173 3.65 7.03 19.45; H174 4.85 7.94 20.36; H175 3.17 7.88 20.92; H176 1.82 9.89 18.21; H177 1.47 8.59 19.34; H178 2.23 8.18 17.82; C179 7.56 11.11 19.96; N180 6.48 10.47 19.18; C181 6.92 9.11 18.83; H182 7.65 10.69 20.96; H183 7.36 12.18 20.04; H184 8.52 10.97 19.45; H185 6.12 8.56 18.33; H186 7.23 8.54 19.71; H187 7.78 9.15 18.15; C188 2.08 13.07 20.24; N189 2.55 11.69 20.27; C190 1.49 10.88 20.85; H191 2.77 13.70 19.68; H192 1.98 13.48 21.26; H193 1.09 13.13 19.77; H194 1.15 11.32 21.80; H195 1.84 9.87 21.06; H196 0.61 10.83 20.20; C197 5.75 9.54 22.16; N198 4.76 10.49 21.68; C199 4.01 10.97 22.83; H200 6.32 9.11 21.35; H201 5.25 8.72 22.70; H202 6.44 10.02 22.87; H203 4.69 11.36 23.59; H204 3.32 11.76 22.55; H205 3.44 10.15 23.30; C206 5.29 13.61 21.04; N207 5.02 12.92 19.78; C208 5.19 13.86 18.70; H209 5.30 12.93 21.88; H210 6.27 14.11 20.99; H211 4.55 14.40 21.23; H212 4.66 14.81 18.90; H213 6.26 14.10 18.58; H214 4.83 13.45 17.76", "the path's end": "Ga142 7.08 12.87 15.76; Ga144 4.38 10.73 15.88; H152 7.59 10.99 16.86; O158 7.07 11.77 17.18; O160 3.93 11.21 17.64; H164 6.28 10.75 18.37; H165 2.98 11.56 17.58; Ta169 4.07 10.84 19.81; C170 3.48 7.79 20.02; N171 3.21 9.01 19.27; C172 1.98 8.83 18.52; H173 3.43 6.91 19.37; H174 4.47 7.81 20.47; H175 2.74 7.65 20.83; H176 1.62 9.78 18.11; H177 1.17 8.46 19.17; H178 2.08 8.09 17.72; C179 7.38 10.91 19.99; N180 6.29 10.22 19.26; C181 6.75 8.85 18.92; H182 7.51 10.47 20.98; H183 7.13 11.96 20.09; H184 8.32 10.82 19.43; H185 5.93 8.27 18.49; H186 7.12 8.35 19.81; H187 7.57 8.91 18.19; C188 1.85 12.96 20.29; N189 2.27 11.57 20.29; C190 1.17 10.76 20.79; H191 2.57 13.59 19.77; H192 1.73 13.33 21.32; H193 0.88 13.06 19.79; H194 0.80 11.17 21.74; H195 1.48 9.73 20.96; H196 0.33 10.77 20.09; C197 5.48 9.39 22.20; N198 4.48 10.33 21.71; C199 3.72 10.80 22.87; H200 6.04 8.94 21.39; H201 5.00 8.58 22.76; H202 6.19 9.88 22.88; H203 4.40 11.20 23.63; H204 3.02 11.57 22.59; H205 3.17 9.97 23.34; C206 5.11 13.41 21.07; N207 4.80 12.75 19.81; C208 5.00 13.70 18.74; H209 5.10 12.72 21.91; H210 6.11 13.88 21.03; H211 4.39 14.22 21.28; H212 4.47 14.64 18.94; H213 6.07 13.94 18.65; H214 4.67 13.30 17.79"}, "notes_on_the_results": {"doubts": ["By the path's end, O140–H152 parted too. The equation doesn't show that, and the energies include it.", "This path's product lies 0.6 eV above the lowest that was found in r²SCAN+rVV10, so the rise to it is this path's alone, and the step's may be far lower."]}, "run_times": ["search for the step's paths with the learned potential PET-MAD and D3(BJ) (214 atoms): 13,725 s on 16 vCPUs (AMD EPYC).", "first guesses at the step's saddles with the learned potential PET-MAD and D3(BJ) (214 atoms): 1,298 s on 16 vCPUs (AMD EPYC).", "searches for saddles and their ends with a learned potential, and not DFT, 3 runs (214 atoms): 25 to 413 s each on one shared H100.", "turning groups about their bonds, with no energies: 6 s on 4 vCPUs (AMD EPYC).", "relaxations with a learned potential, and not DFT, 2 runs (204 to 214 atoms): 37 to 71 s each on one shared H100.", "checks of the proposed structures with the learned potential PET-MAD and D3(BJ), 2 runs (214 atoms): 115 to 2,610 s each on 8 vCPUs (AMD EPYC).", "r²SCAN+rVV10 relaxation in our DFT code, with the learned potential PET-MAD choosing the steps, 10 runs (168 to 214 atoms): 45 to 1,338 s each on 16 vCPUs (AMD EPYC, Intel Xeon).", "r²SCAN+rVV10 single point in our DFT code, with a search for lower electronic states, 13 runs (168 to 214 atoms): 86 to 902 s each on 16 vCPUs (AMD EPYC, AMD EPYC 9755, Intel Xeon, Intel Xeon 6975P-C).", "r²SCAN+rVV10 relaxation of a molecule in our DFT code, with the learned potential PET-MAD choosing the steps (46 atoms): 52 s on 16 vCPUs (AMD EPYC).", "r²SCAN+rVV10 single point of a molecule in our DFT code, with a search for lower electronic states (46 atoms): 48 s on 16 vCPUs (AMD EPYC).", "r²SCAN+rVV10 search for saddles and their ends in our DFT code, with the learned potential PET-MAD choosing the steps (214 atoms): 3,734 s on 16 vCPUs (Intel Xeon).", "search for the lowest product with the learned potential PET-MAD and D3(BJ) (214 atoms): 1,055 s on 16 vCPUs (Intel Xeon).", "relaxations with the learned potential PET-MAD and D3(BJ) (204 atoms): 363 s on 16 vCPUs (Intel Xeon).", "r²SCAN+rVV10 relaxation of a molecule in our DFT code, with the learned potential PET-MAD choosing the steps, 2 runs (10 atoms): 21 to 70 s each on 8 vCPUs (AMD EPYC, Intel Xeon).", "r²SCAN+rVV10 single point of a molecule in our DFT code, with a search for lower electronic states, 2 runs (10 atoms): 19 to 28 s each on 8 vCPUs (AMD EPYC, AMD EPYC 9755).", "rev-vdW-DF2 single point in our DFT code, with a search for lower electronic states, 2 runs (168 to 204 atoms): 69 to 288 s each on 16 vCPUs (AMD EPYC, Intel Xeon).", "RPBE single point in our DFT code, with a search for lower electronic states, 2 runs (168 to 204 atoms): 55 to 77 s each on 16 vCPUs (AMD EPYC).", "HSE06-D3(BJ) single point in our DFT code, with a search for lower electronic states (204 atoms): 22 s on one H100.", "ωB97M-V single point in our DFT code, with a search for lower electronic states (204 atoms): 63 s on one H100.", "rev-vdW-DF2 single point of a molecule in our DFT code, with a search for lower electronic states (46 atoms): 31 s on 16 vCPUs (AMD EPYC).", "RPBE single point of a molecule in our DFT code, with a search for lower electronic states (46 atoms): 21 s on 16 vCPUs (AMD EPYC).", "HSE06-D3(BJ) single point of a molecule in our DFT code, with a search for lower electronic states (46 atoms): 11 s on one H200.", "ωB97M-V single point of a molecule in our DFT code, with a search for lower electronic states (46 atoms): 20 s on one H200.", "rev-vdW-DF2 single point of a molecule in our DFT code, with a search for lower electronic states (10 atoms): 15 s on 8 vCPUs (AMD EPYC).", "RPBE single point of a molecule in our DFT code, with a search for lower electronic states (10 atoms): 8 s on 8 vCPUs (AMD EPYC).", "HSE06-D3(BJ) single point of a molecule in our DFT code, with a search for lower electronic states (10 atoms): 19 s on 8 vCPUs (AMD EPYC).", "ωB97M-V single point of a molecule in our DFT code, with a search for lower electronic states (10 atoms): 45 s on 8 vCPUs (AMD EPYC).", "HSE06-D3(BJ) single point in our DFT code, with a search for lower electronic states (168 atoms): 19 s on one H200.", "ωB97M-V single point in our DFT code, with a search for lower electronic states (168 atoms): 32 s on one H200.", "rev-vdW-DF2 single points on 4 structures in our DFT code, with a search for lower electronic states (214 atoms): 291 s on 16 vCPUs (AMD EPYC).", "RPBE single points on 4 structures in our DFT code, with a search for lower electronic states (214 atoms): 235 s on 16 vCPUs (AMD EPYC).", "HSE06-D3(BJ) single points on 4 structures in our DFT code, with a search for lower electronic states (214 atoms): 71 s on one H100.", "ωB97M-V single points on 4 structures in our DFT code, with a search for lower electronic states (214 atoms): 172 s on one H100.", "r²SCAN+rVV10 force constants by finite differences in our DFT code, 6 runs (46 to 214 atoms): 448 to 3,267 s each on 16 vCPUs (AMD EPYC, AMD EPYC 9755, Intel Xeon).", "r²SCAN+rVV10 force constants by finite differences in our DFT code (10 atoms): 179 s on 8 vCPUs (AMD EPYC)."]}